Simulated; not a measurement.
{"formula": "Cu3VSe4", "space_group": "P-43m", "property": "point defect", "of": {"defect": "V vacancy"}, "method": {"name": "r²SCAN supercell at one k-point, searched from several starting structures in PBEsol, corrected for its size, and set against HSE06's band edges", "program": "VASP 6.6.1, with our DFT code for the band edges and the permittivity, and pydefect 0.10.1 for the correction", "known_error": "This sort of defect wasn't checked systematically, but donors' levels deeper than 0.1 eV were 0.4 eV from measured ones on average, and anion vacancies' 0.6 eV; formation energies were 0.5 eV off for Schottky and Frenkel pairs, nearly all in halides, and a like calculation of neutral oxygen vacancies was 0.8 eV off."}, "notes": ["The remaining notes are on the crystal's structure and ground state.", "r²SCAN puts Cu's and Ag's filled d levels too high, so such a compound's gap is typically 0.6 to 1.1 eV too narrow, and can close."], "caution": "Some of these results are doubtful; see the notes after them.", "values": {"host_band_gap_eV": 1.73, "stable_charges": null, "transition_levels": [{"charges": "+1/0", "above_valence_band_eV": null, "below_conduction_band_eV": null}, {"charges": "0/-1", "above_valence_band_eV": null, "below_conduction_band_eV": null}, {"charges": "-1/-2", "above_valence_band_eV": null, "below_conduction_band_eV": null}], "formation_energy_with_fermi_level_at_valence_band_top_eV": {"+1": null, "0": null, "-1": null, "-2": null, "-4": 7.84, "-5": 9.88}, "formation_energy_with_fermi_level_in_mid_gap_eV": null, "growth_for_these_energies": {"favours_the_defect": "most", "chemical_potentials_from_elements_at_0_K_eV": {"V": -3.39}, "in_equilibrium_with": ["elemental Se", "solid CuSe from our own calculations"]}, "opposite_growth": {"chemical_potentials_from_elements_at_0_K_eV": {"V": -1.36}, "in_equilibrium_with": ["elemental Cu", "solid V₃Se₄ from the Materials Project"], "adds_to_formation_energy_eV": 2.02}, "unpaired_electrons": {"+1": 0, "0": 1, "-1": 2, "-2": 3}}, "structure": {"cell": {"a": 5.582}, "sites": [["Cu", "3c", 0, 0.5, 0.5], ["V", "1b", 0.5, 0.5, 0.5], ["Se", "4e", 0.2573, 0.2573, 0.2573]], "relaxed_in": "r²SCAN", "starting_structure": "a calculated one from the Materials Project"}, "ground_state": {"method": "r²SCAN", "program": "our DFT code", "energy_above_hull_meV_per_atom": 0, "magnetic_order": "none"}, "notes_on_the_results": {"notes": ["Charges from +1 to −5 were calculated, in a supercell of 48 atoms whose images lie 9.7 Å apart. There, at one mean-value k-point, away from Γ, VASP relaxed 37 defect structures with PBEsol, and then, with r²SCAN, the best at each charge that the defect held. A relaxation stops, often at its first step in the second functional, once it is predicted to gain under 4 meV more in the first or 8 meV in the second, and that gain is counted. One that runs out of steps may have up to 50 meV left. The size correction (after Kumagai and Oba) uses a static permittivity of 8.1.", "Aligned by the mean electrostatic potential, HSE06's valence-band top lies 0.46 eV below r²SCAN's, and its conduction-band bottom 0.27 eV above r²SCAN's, whose gap is 0.99 eV with the supercell's settings. Unless it is said below, a deep level stays put while those edges move, so its depth changes by that edge's shift.", "At a charge of −2, with three unpaired electrons, its 4 nearest Se (at first 2.35 Å away) move about 0.05 Å outwards, and its 6 nearest Cu (at first 2.79 Å away) move about 0.1 Å inwards. At a charge of −1, with two unpaired electrons and 73% of the atoms' spin on three Se and three Cu, its 4 nearest Se (at first 2.35 Å away) move by under 0.05 Å on average, and its 6 nearest Cu (at first 2.79 Å away) move about 0.1 Å inwards. At a charge of 0, with one unpaired electron and 60% of the atoms' spin on two Se and one Cu, its 4 nearest Se (at first 2.35 Å away) move by under 0.05 Å on average, and its 6 nearest Cu (at first 2.79 Å away) move about 0.1 Å inwards. At a charge of +1, its 4 nearest Se (at first 2.35 Å away) move about 0.05 Å inwards, and its 6 nearest Cu (at first 2.79 Å away) move about 0.1 Å inwards.", "At a charge of −3 it or the atoms near it can rearrange, but the best such structure that was found seems to miss being stable by 0.03 eV (which isn't settled) where it comes nearest: one Cu atom nearby moves 3.0 Å, into the empty site, and then has 4 Se at 2.35 to 2.55 Å and 5 Cu at 2.52 to 2.68 Å.", "The following capture's numbers are only for information, and aren't settled, since the energy of one of its two charges isn't. At a charge of 0 the defect can capture an electron from the conduction-band bottom, which frees 0.97 eV. The atoms then move, by 1.1 amu^½ Å in mass-weighted distance, and give 0.03 eV to phonons, so the emission peaks at 0.94 eV. They relax too little within the cell for the phonons' energy to be told from noise, but by a classical estimate the band is 0.10 eV wide at half its height at 300 K. As it came, that energy is 22 meV, for a Huang–Rhys factor of 1.6, which is only for information. The two states' parabolas cross 6.3 eV up, which is the classical barrier to capture without light. Any error in HSE06's gap passes into these energies. With so little relaxation the barrier can't be told from noise either. In our tests in GaN, this method's emission peaks were 0.15 to 0.9 eV too low.", "At a charge of −3 or above, the vacancy's holes can bond the anions around it in many ways. So further starting structures brought those anions together, or moved one towards the empty site. The most promising new structures, if any, were also relaxed in r²SCAN, and count where it finds them clearly lower. A still lower one isn't ruled out. Not every starting structure settled in the search for a distortion that traps a hole at a charge of −3, so a lower state at a charge of −2 may have been missed.", "This method gives each carrier all of its band edge's move from r²SCAN to HSE06, or none of it, though a carrier may really take a part. Carriers that several atoms near the defect share are given none, which may leave the calculated state too low at a charge of +1, 0, −1, −2, −3 and −4. So the energy at a charge of +1, 0, −1, −2 or −3 turns on that, and isn't settled. That leaves the list of stable charges, the formation energy in mid-gap and the levels (+1/0), (0/−1) and (−1/−2) unsettled.", "These further numbers aren't settled. At a charge of −2 the search for a trapped hole found one that is bound by 1.52 eV, but its level reached the gap's other edge, where this method can't follow it. The distortion that traps the hole costs 0.04 eV, so that its light would peak at 0.18 eV.", "With the Fermi level at the conduction-band bottom, Cu on V's site and a distant vacancy of Cu together seem to cost less, so there this vacancy may turn into such a pair.", "These numbers aren't settled, and are only for information. The charges that came out stable are +1, 0, −1 and −2. With the Fermi level at the valence-band top, the formation energy came out at 1.40 eV at a charge of +1, 1.72 eV at 0, 2.48 eV at −1, 3.73 eV at −2 and 5.49 eV at −3. Counted from the valence-band top, the runs put the level (+1/0) at 0.32 eV, the level (0/−1) at 0.76 eV and the level (−1/−2) at 1.25 eV. In mid-gap the formation energy came out at 1.61 eV.", "The size correction reaches 4.8 eV, so the energy at a charge of −4 and −5 is less sure. Each charge's spin was chosen at a k-point that splits degenerate levels, and in PBEsol unless another came close there, so a higher one may be the true one. Only the nearest neighbours are listed, so longer bonds may be left out."]}, "run_times": {"this_property": ["Our DFT code, r²SCAN single point (8 atoms, 54 k-points): 7 s on 4 vCPUs (AMD EPYC).", "Our DFT code, HSE06 single point with band energies (8 atoms, 5×5×5 k-mesh, bands at 4 k-points): 63 s on 16 vCPUs (AMD EPYC).", "Our DFT code, r²SCAN single point with band energies (8 atoms, 108 k-points, bands at 4 k-points): 13 s on 4 vCPUs (Intel Xeon).", "Our DFT code, r²SCAN DFPT Γ-point phonons, permittivity and Born charges with their ground state (8 atoms, 128 k-points, further k-points of its own for the field's response): 59 s on 4 vCPUs (AMD EPYC 9R45).", "pydefect, finite-size charge corrections, 56 runs: 2 to 4 s each on 4 vCPUs, summing to 2.3 min.", "Its runs, timed or not, include those on the perfect crystal, and any on an element, but not those behind its hull of competing phases."]}}